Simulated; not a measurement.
{"formula": "Ca4MgNb3N8", "space_group": "R-3m", "property": "electric field gradients and quadrupole couplings", "method": {"name": "r²SCAN", "program": "dft", "known_error": "In our tests on 74 crystals, 83 quadrupole couplings of various elements lay typically 10% from the measured ones, and within 25% four times in five, though small ones can be far off."}, "notes": ["The gradients are for atoms at rest. Vzz is the tensor's principal value of largest size. A coupling is the size of eQVzz/h, for the isotope's tabulated quadrupole moment Q (Stone, IAEA, INDC(NDS)-0833, 2021). A site's number counts its element's sites in the structure's order."], "values": {"sites": {"Ca1": {"Vzz_1e21_V_per_m2": -3.3, "asymmetry": 0.0, "isotope": "43Ca", "quadrupole_coupling_size_MHz": 3.26, "highest_NQR_line_MHz": 0.698}, "Ca2": {"Vzz_1e21_V_per_m2": -2.68, "asymmetry": 0.04, "isotope": "43Ca", "quadrupole_coupling_size_MHz": 2.65, "highest_NQR_line_MHz": 0.567}, "Mg": {"Vzz_1e21_V_per_m2": 0.12, "asymmetry": 0.0, "isotope": "25Mg", "quadrupole_coupling_size_MHz": 0.555, "highest_NQR_line_MHz": 0.167}, "Nb": {"Vzz_1e21_V_per_m2": 5.2, "asymmetry": 0.06, "Vzz_axis": "towards a neighbouring N", "isotope": "93Nb", "quadrupole_coupling_size_MHz": 40.3, "highest_NQR_line_MHz": 6.71}, "N1": {"Vzz_1e21_V_per_m2": -0.53, "asymmetry": 0.0, "isotope": "14N", "quadrupole_coupling_size_MHz": 0.26, "highest_NQR_line_MHz": 0.195}, "N2": {"Vzz_1e21_V_per_m2": -0.56, "asymmetry": 0.35, "isotope": "14N", "quadrupole_coupling_size_MHz": 0.277, "highest_NQR_line_MHz": 0.232}}}, "structure": {"cell": {"a": 6.39, "c": 16.496}, "sites": [["Ca", "3a", 0, 0, 0], ["Ca", "9e", 0.5, 0, 0], ["Mg", "3b", 0, 0, 0.5], ["Nb", "9d", 0.5, 0, 0.5], ["N", "6c", 0, 0, 0.2383], ["N", "18h", 0.1592, 0.8408, 0.0969]], "relaxed_in": "r²SCAN", "starting_structure": "a calculated one from the Alexandria database"}, "ground_state": {"method": "r²SCAN", "program": "dft", "energy_above_hull_meV_per_atom": 49, "magnetic_order": "none"}, "notes_on_the_results": {"notes": ["Among the atoms of Nb, Vzz lies along 3 different directions.", "By Löwdin's projections, Nb's d orbitals hold 3.48 electrons, and dxy + dx²−y² − (dxz + dyz)/2 − dz² is +0.01, with z along the axis of Vzz. These counts move charge from anions to cations, so they compare only between sites with like neighbours, and to about 0.03 electron. A positive imbalance makes Vzz more positive, but uneven p orbitals, which aren't counted, often outweigh it.", "At Ca1, Ca2, Mg, N1 and N2, a coarser mesh of k-points may change the gradient by up to a quarter, or by 0.04 × 10²¹ V/m² where it is small.", "The remaining notes are on the crystal's structure and ground state.", "The ground state's Fermi level lies about 0.9 eV above a gap of about 0.3 eV, with 1 electron between them for every 16 atoms."]}, "run_times": {"this_property": ["r²SCAN single point with electric field gradients (16 atoms, 1,024 k-points): 10 s on 16 vCPUs (AMD EPYC).", "r²SCAN single point with electric field gradients (16 atoms, 448 k-points): 23 s on 4 vCPUs (Intel Xeon).", "r²SCAN single point (16 atoms, 11×11×11 k-mesh): 18 s on 16 vCPUs (AMD EPYC).", "Together these used 9.0 vCPU-minutes."]}}